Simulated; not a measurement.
{"formula": "CuMg2TeO6", "space_group": "P1", "property": "piezoelectric response", "method": {"name": "r²SCAN, from the Berry phases and stresses of strained cells, the Born charges and the vibrations at Γ, at 0 K, with those charges from Berry phases, and with the electronic permittivity in HSE06, in its magnetic order", "program": "dft", "known_error": "In our tests of r²SCAN on three crystals like wurtzite, d₃₃ was 2 to 20% from the measured one, and a soft crystal's coefficients, or those whose electrons' and atoms' parts largely cancel, can be much further off; none of those tests was on a magnet."}, "notes": ["Perturbation theory here doesn't take r²SCAN with spin, so the electronic permittivity, on which k² and g rest in part, is HSE06's. In our tests HSE06's electronic permittivity was 5% below the measured one in MnO, and 7 to 25% below PBEsol+U's in four oxides.", "The coefficients are the independent ones of one domain, in Voigt's notation, with x along a and y in the plane of a and b. e is for a held strain, and d for a free crystal. Both change sign in the inverted crystal.", "The values leave out spin–orbit coupling.", "The remaining notes are on the crystal's structure and ground state.", "r²SCAN can choose the wrong magnetic order, or give one to a crystal that really has none."], "caution": "The crystal's structure or ground state is in some doubt; see the notes after the results.", "values": {"largest_longitudinal_e_C_per_m2": 1.15, "largest_longitudinal_d_pC_per_N": 15.8, "largest_shear_d_pC_per_N": 22.7, "size_of_hydrostatic_d_pC_per_N": 6.2, "largest_longitudinal_g_mV_m_per_N": 135, "largest_thickness_coupling_k2_percent": 8.7, "largest_shear_thickness_coupling_k2_percent": 15.8, "largest_clamped_film_e31f_C_per_m2": 1.4, "largest_harvesting_figure_GPa": 17.6, "e_C_per_m2": {"e11": 0.26, "e12": 0.03, "e13": 0.13, "e14": -0.19, "e15": 0.0, "e16": -0.15, "e21": 0.0, "e22": -0.46, "e23": -0.2, "e24": 0.32, "e25": -0.14, "e26": 0.07, "e31": 0.12, "e32": 0.51, "e33": -0.31, "e34": -0.67, "e35": 0.17, "e36": -0.1}, "d_pC_per_N": {"d11": 0.7, "d12": 0.3, "d13": 0.7, "d14": -4.8, "d15": 0.1, "d16": -2.2, "d21": 2.3, "d22": -4.6, "d23": -1.6, "d24": 11.3, "d25": -2.8, "d26": 0.7, "d31": -2.0, "d32": 6.7, "d33": -0.3, "d34": -19.1, "d35": 3.0, "d36": -1.3}}, "structure": {"cell": {"a": 5.014, "b": 5.212, "c": 5.339, "alpha": 63.74, "beta": 89.63, "gamma": 62.1}, "sites": [["Cu", "1a", 0, 0, 0], ["Mg", "1a", 0.2101, 0.5729, 0.6203], ["Mg", "1a", 0.7401, 0.5412, 0.1491], ["Te", "1a", 0.5146, 0.9749, 0.5315], ["O", "1a", 0.1403, 0.0778, 0.3088], ["O", "1a", 0.2893, 0.1016, 0.7955], ["O", "1a", 0.4429, 0.4131, 0.3395], ["O", "1a", 0.5893, 0.534, 0.7872], ["O", "1a", 0.7903, 0.8087, 0.3119], ["O", "1a", 0.8978, 0.8008, 0.8086]], "relaxed_in": "r²SCAN", "starting_structure": "a calculated one from the Alexandria database"}, "ground_state": {"method": "r²SCAN", "program": "dft", "energy_above_hull_meV_per_atom": 46, "magnetic_order": "antiferromagnetic"}, "notes_on_the_results": {"notes": ["Elastic constants, with the atoms free and no field: C₁₁ = 280, C₁₂ = 119, C₁₃ = 96.2, C₂₂ = 232, C₂₃ = 83.8, C₃₃ = 251, C₄₄ = 49.5, C₅₅ = 65.5 and C₆₆ = 81.5 GPa, among others.", "The longitudinal e is largest in size along (x, y, z) = (0.25, −0.76, 0.60), at +1.15 C/m². Of that, +0.03 comes from the electrons with the atoms held, and +1.12 from the atoms' shifts, to which the vibration at 169 cm⁻¹ (43% O, 32% Mg and 18% Cu, by kinetic energy) gives +0.67.", "A plate's most nearly longitudinal thickness vibration has a coupling k² of up to 8.7%, with the plate's normal along (x, y, z) = (0.12, −0.77, 0.63). Along it, the static permittivity with the cell held is 10.9, and the stiffness against stretching is 139 GPa. A shear thickness vibration's k² is up to 15.8%, with the normal along (x, y, z) = (−0.06, −0.35, 0.93). Its motion is along (x, y, z) = (−0.22, 0.98, 0.05), with an e of 0.92 C/m² in size and a stiffness at zero field of 43.2 GPa. The static permittivity along that normal is 11.9.", "In a film that its substrate holds in the plane, the transverse coefficient e₃₁,f, which is the charge on its faces for a stretch in the plane, is up to 1.40 C/m² in size, with the film's normal along (x, y, z) = (0.32, −0.69, 0.64). With that normal, e₃₁,f is −1.40 C/m² for a stretch along (x, y, z) = (−0.21, 0.61, 0.76), against −0.64 for one across that. Of the −1.40, +0.01 comes from the electrons with the atoms held, and −1.41 from the atoms' shifts. The harvesting figure e₃₁,f²/ε is up to 17.6 GPa, with the normal along (x, y, z) = (0.28, −0.73, 0.63), where e₃₁,f is 1.39 C/m² in size and the film's relative permittivity is 12.4.", "In size, the largest longitudinal d is 15.8 pC/N, along (x, y, z) = (0.13, −0.74, 0.66). The largest voltage coefficient g of a plate with electrodes on its faces, which is d over the free crystal's permittivity, both along its normal, is 135 mV m/N, along (x, y, z) = (0.07, −0.81, 0.58). The largest shear coefficient of any cut is 22.7 pC/N in size, with the field along (x, y, z) = (0.07, −0.23, 0.97), and the shear in a plane that contains the field. The hydrostatic coefficient, which is the polarisation that an equal pressure on all sides gives, is 6.2 pC/N in size.", "For comparison, the crystal was relaxed again and calculated wholly in PBEsol, with a U of 7 eV on Cu. Its volume there is 0.4% larger. Its gap on the k-mesh is then 1.82 eV. That gives a largest longitudinal e of 0.89 C/m² and d of 10.9 pC/N. That relaxation, and any run in PBEsol with phonons or Berry phases, count in this record's times, but not in its values.", "The remaining notes are on the crystal's structure and ground state.", "Without a U, the gap in r²SCAN of a compound with moments on an open d shell can be several times too narrow."]}, "run_times": {"this_property": ["r²SCAN finite-difference Γ-point phonons with their ground state (20 atoms, 108 k-points, spin-polarised): 44 min on 16 vCPUs (Intel Xeon).", "r²SCAN single point with Berry-phase polarisation, 74 runs (20 atoms, spin-polarised): from 38 s to 2.7 min (both of those: 280 k-points) on 16 vCPUs, summing to 97 min.", "HSE06 single point (20 atoms, 40 k-points, spin-polarised): 1.9 min on 16 vCPUs (Intel Xeon).", "HSE06 DFPT permittivity and Born charges with their ground state (20 atoms, 40 k-points, further k-points of its own for the field's response, spin-polarised): 9.0 min on 32 vCPUs (Intel Xeon).", "PBEsol+U single point, 4 runs (20 atoms, spin-polarised): from 14 s (24 k-points, light settings) to 55 s (60 k-points) on 4 vCPUs (Intel Xeon), summing to 2.1 min.", "PBEsol+U single point (20 atoms, 196 k-points, spin-polarised): 24 s on 16 vCPUs (AMD EPYC).", "PBEsol+U search for the lowest filling of the orbitals, 2 runs (20 atoms, 12 k-points, spin-polarised, light settings): 11 to 21 s each on 4 vCPUs (Intel Xeon).", "PBEsol+U relaxation (20 atoms, 60 k-points, spin-polarised, 6 steps): 28 s on 16 vCPUs (Intel Xeon).", "PBEsol+U single point with band energies, 3 runs (20 atoms, 196 k-points, spin-polarised): from 49 s (bands at 134 k-points) to 69 s (bands at 37 k-points) on 16 vCPUs (Intel Xeon), summing to 2.9 min.", "PBEsol+U DFPT Γ-point phonons, permittivity and Born charges with their ground state (20 atoms, 80 k-points, further k-points of its own for the field's response, spin-polarised): 4.9 min on 16 vCPUs (Intel Xeon).", "PBEsol+U single point with Berry-phase polarisation, 13 runs (20 atoms, 168 k-points, spin-polarised): 16 to 52 s each on 16 vCPUs, summing to 6.5 min.", "Together these used 47 vCPU-hours."]}}